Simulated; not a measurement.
{"formula": "K2LaIO6", "space_group": "Fm-3m", "property": "band gap", "method": {"name": "HSE06, without phonons or spin–orbit coupling, but for the values that name the coupling", "program": "dft", "known_error": "In our tests on crystals other than halides to which it gave 4 to 6 eV, HSE06 missed 14 measured band gaps by 0.4 eV on average, nearly always too narrow, and 28 edges of absorption by as much, either way."}, "notes": ["The change that spin–orbit coupling makes to the gap is from HSE06 made self-consistent with it."], "structure": {"cell": {"a": 8.495}, "sites": [["K", "8c", 0.25, 0.25, 0.25], ["La", "4a", 0, 0, 0], ["I", "4b", 0.5, 0.5, 0.5], ["O", "24e", 0.2783, 0, 0]], "relaxed_in": "r²SCAN", "starting_structure": "a calculated one from the Alexandria database"}, "values": {"band_gap_eV": 4.34, "gap_type": "indirect, but nearly direct", "valence_top_at": "Γ", "conduction_bottom_at": "X", "least_direct_gap_eV": 4.36, "least_direct_gap_at": "X", "band_gap_with_spin_orbit_eV": 4.34, "gap_type_with_spin_orbit": "indirect", "least_direct_gap_with_spin_orbit_eV": 4.37}, "ground_state": {"method": "r²SCAN", "program": "dft", "energy_above_hull_meV_per_atom": 0, "band_gap_eV": 3.22, "band_gap_with_spin_orbit_eV": 3.23, "magnetic_order": "none"}, "run_times": {"this_property": ["HSE06 single point with band energies, 2 runs (10 atoms, 3×3×3 k-mesh): 6 s (bands at 1 k-point) and 10 s (bands at 3 k-points) on 16 vCPUs (AMD EPYC).", "HSE06+SOC single point with band energies (10 atoms, 3×3×3 k-mesh, bands at 1 k-point): 31 s on 16 vCPUs (AMD EPYC).", "Together these used 13 vCPU-minutes."]}}